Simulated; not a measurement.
{"formula": "BaCaCu2Zn2", "space_group": "P-3m1", "property": "plasma frequency and Fermi velocity", "method": {"name": "r²SCAN", "program": "The DFT code and BoltzTraP2 26.3.1", "known_error": "In our tests on 28 metals, its plasma frequencies missed the measured ones by 13% in the median and were mostly too high, most of all in the magnets Fe and FeSn, at 1.7 and 2.6 times the measured."}, "notes": ["BoltzTraP2 interpolated the bands from 415 irreducible k-points. The sums over the Fermi surface are at 300 K, without spin–orbit coupling. The plasma frequency is Drude's, unscreened. All electrons are taken to have one mean free path λ, which isn't calculated. Correlations that make electrons heavier are left out."], "values": {"plasma_frequency_eV": 4.49, "rms_fermi_velocity_1e5_m_per_s": 5.82, "resistivity_times_mean_free_path_1e-16_ohm_m2": 16.4, "lowest_plasma_frequency_eV": 2.34, "highest_plasma_frequency_eV": 5.25, "resistivity_times_mean_free_path_along_best_axis_1e-16_ohm_m2": 12.7, "resistivity_times_mean_free_path_along_worst_axis_1e-16_ohm_m2": 39.0}, "structure": {"cell": {"a": 4.417, "c": 8.209}, "sites": [["Ba", "1a", 0, 0, 0], ["Ca", "1b", 0, 0, 0.5], ["Cu", "2d", "1/3", "2/3", 0.297], ["Zn", "2d", "1/3", "2/3", 0.7045]], "relaxed_in": "r²SCAN", "starting_structure": "a calculated one from the Alexandria database"}, "ground_state": {"method": "r²SCAN", "program": "dft", "energy_above_hull_meV_per_atom": 54, "magnetic_order": "none"}, "notes_on_the_results": {"notes": ["The plasma frequency is 5.25 eV in the ab plane and 2.34 along c, with a root mean square of 4.49. On their own k-mesh, these sums have 0.53 states per eV and atom at the Fermi level.", "The resistivity times λ is 12.7 × 10⁻¹⁶ Ω m² in the ab plane and 39.0 along c, with a harmonic mean of 16.4."]}, "run_times": {"this_property": ["r²SCAN single point with band energies, 2 runs (6 atoms, 375 k-points): 18 s (bands at 76 k-points) and 19 s (bands at 192 k-points) on 4 vCPUs (AMD EPYC).", "r²SCAN single point with band energies, 3 runs (6 atoms, 375 k-points): from 9 s (bands at 415 k-points) to 11 s (bands at 320 k-points) on 16 vCPUs (AMD EPYC), summing to 29 s.", "BoltzTraP2, band interpolation and Boltzmann transport, 3 runs (6 atoms, 5 bands): from 8 s (192 irreducible k-points) to 9 s (415 irreducible k-points) on 4 vCPUs (AMD EPYC), summing to 26 s.", "Together these used 12 vCPU-minutes."]}}